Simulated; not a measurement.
{"formula": "La5Cu19P12", "space_group": "P-62m", "property": "plasma frequency and Fermi velocity", "method": {"name": "r²SCAN", "program": "The DFT code and BoltzTraP2 26.3.1", "known_error": "In our tests on 28 metals, its plasma frequencies missed the measured ones by 13% in the median and were mostly too high, most of all in the magnets Fe and FeSn, at 1.7 and 2.6 times the measured."}, "notes": ["BoltzTraP2 interpolated the bands from 648 irreducible k-points. The sums over the Fermi surface are at 300 K, without spin–orbit coupling. The plasma frequency is Drude's, unscreened. All electrons are taken to have one mean free path λ, which isn't calculated. Correlations that make electrons heavier are left out.", "The remaining notes are on the crystal's structure and ground state.", "The crystal lies 9 meV per atom above another structure of this formula, one built by analogy with a form of Ce₅Cu₁₉P₁₂, in space group Cm.", "A real form can lie above another if it is made at high pressure or temperature. DFT can also misrank two forms, as r²SCAN puts rutile above anatase, and hcp Co above bcc."], "values": {"plasma_frequency_eV": 1.69, "rms_fermi_velocity_1e5_m_per_s": 2.46, "resistivity_times_mean_free_path_1e-16_ohm_m2": 46.5, "lowest_plasma_frequency_eV": 1.43, "highest_plasma_frequency_eV": 2.11, "resistivity_times_mean_free_path_along_best_axis_1e-16_ohm_m2": 29.9, "resistivity_times_mean_free_path_along_worst_axis_1e-16_ohm_m2": 64.5}, "structure": {"cell": {"a": 12.702, "c": 3.977}, "sites": [["La", "2c", "1/3", "2/3", 0], ["La", "3g", 0.1943, 0, 0.5], ["Cu", "1a", 0, 0, 0], ["Cu", "3f", 0.5499, 0, 0], ["Cu", "3g", 0.7107, 0, 0.5], ["Cu", "6j", 0.1686, 0.7903, 0], ["Cu", "6k", 0.1166, 0.4852, 0.5], ["P", "3f", 0.371, 0, 0], ["P", "3f", 0.8237, 0, 0], ["P", "6k", 0.1734, 0.6953, 0.5]], "relaxed_in": "r²SCAN", "starting_structure": "a calculated one from the Materials Project"}, "ground_state": {"method": "r²SCAN", "program": "dft", "energy_above_hull_meV_per_atom": 9, "magnetic_order": "none"}, "notes_on_the_results": {"notes": ["The plasma frequency is 1.43 eV in the ab plane and 2.11 along c, with a root mean square of 1.69. On their own k-mesh, these sums have 0.28 states per eV and atom at the Fermi level.", "The resistivity times λ is 64.5 × 10⁻¹⁶ Ω m² in the ab plane and 29.9 along c, with a harmonic mean of 46.5."]}, "run_times": {"this_property": ["r²SCAN single point with band energies, 10 runs (36 atoms, 90 k-points): from 33 s (bands at 28 k-points) to 5.7 min (bands at 320 k-points) on 16 vCPUs (AMD EPYC), summing to 35 min.", "BoltzTraP2, band interpolation and Boltzmann transport, 5 runs (36 atoms, 11 bands): from 2 s (28 irreducible k-points) to 7 s (648 irreducible k-points) on 4 vCPUs (AMD EPYC), summing to 16 s.", "Together these used 9.3 vCPU-hours."]}}